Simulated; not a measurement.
{"series": "N on O's site in α-Ga2O3, at each charge, as a scatterer of heat", "what_changes": "the charge", "about": "These values are gathered from the members' own records, and the series may have further members that aren't given here. A pair of members is compared in the methods that have both. The methods disagree on it if two put it in opposite orders, each by more than any stated margin, and it's otherwise too close to tell if one is within that margin. Signs are counted likewise. A percentage is null where the mean size is within the margin. Agreement between methods doesn't show that they're right.", "quantities": [{"quantity": "the thermal resistivity that 1e20 defects per cm³ add at 300 K, in m K/kW", "methods_and_checks": ["Each value is from VASP's force constants in that method, our T-matrix for one defect, and phono3py's Boltzmann equation, with our own sum over the three lowest branches. HSE06 and PBEsol take part of their force constants from r²SCAN, so the three aren't independent. Scattering by free carriers is left out, and for dopants that give them the measured added resistivity is typically four times r²SCAN's. For other impurities r²SCAN's is typically off by a factor of 1.6, either way. Both missed our pass mark of 1.5. Defects nearly always lower the conductivity, so the tally of signs says little here."], "members": [{"member": "a charge of +5", "note": "In r²SCAN the guest has moved 1.6 Å off the site of the O that it replaces, so it isn't a plain substitution, and is more like an interstitial beside a vacancy.", "r²SCAN": 42.0, "HSE06": 44.7, "PBEsol": 44.8}, {"member": "a charge of −1", "r²SCAN": 1.43, "HSE06": 1.58, "PBEsol": 1.43}], "agreement": {"all methods": {"on_each_member's_sign": {"agree": 2, "disagree": 0}, "on_each_pair's_order": {"agree": 1, "disagree": 0}}, "HSE06 against r²SCAN": {"on_each_member's_sign": {"agree": 2, "disagree": 0}, "on_each_pair's_order": {"agree": 1, "disagree": 0}, "mean_difference": 1.43, "mean_absolute_difference_as_percent_of_the_mean_size": 6.6, "mean_absolute_difference_in_changes_between_members_as_percent_of_their_mean_size": 6.3}, "PBEsol against r²SCAN": {"on_each_member's_sign": {"agree": 2, "disagree": 0}, "on_each_pair's_order": {"agree": 1, "disagree": 0}, "mean_difference": 1.4, "mean_absolute_difference_as_percent_of_the_mean_size": 6.4, "mean_absolute_difference_in_changes_between_members_as_percent_of_their_mean_size": 6.9}}}, {"quantity": "the fall in the conductivity, as a mean over directions, at 300 K with 1e20 defects per cm³, in per cent", "methods_and_checks": ["Each value is from VASP's force constants in that method, our T-matrix for one defect, and phono3py's Boltzmann equation, with our own sum over the three lowest branches. HSE06 and PBEsol take part of their force constants from r²SCAN, so the three aren't independent. Scattering by free carriers is left out, and for dopants that give them the measured added resistivity is typically four times r²SCAN's. For other impurities r²SCAN's is typically off by a factor of 1.6, either way. Both missed our pass mark of 1.5. Defects nearly always lower the conductivity, so the tally of signs says little here."], "members": [{"member": "a charge of +5", "note": "In r²SCAN the guest has moved 1.6 Å off the site of the O that it replaces, so it isn't a plain substitution, and is more like an interstitial beside a vacancy.", "r²SCAN": 40.5, "HSE06": 39.4, "PBEsol": 40.3}, {"member": "a charge of −1", "r²SCAN": 2.3, "HSE06": 2.3, "PBEsol": 2.1}], "agreement": {"margin": 1.0, "all methods": {"on_each_member's_sign": {"agree": 2, "disagree": 0}, "on_each_pair's_order": {"agree": 1, "disagree": 0}}, "HSE06 against r²SCAN": {"on_each_member's_sign": {"agree": 2, "disagree": 0}, "on_each_pair's_order": {"agree": 1, "disagree": 0}, "mean_difference": -0.55, "mean_absolute_difference_as_percent_of_the_mean_size": 2.6, "mean_absolute_difference_in_changes_between_members_as_percent_of_their_mean_size": 2.9}, "PBEsol against r²SCAN": {"on_each_member's_sign": {"agree": 2, "disagree": 0}, "on_each_pair's_order": {"agree": 1, "disagree": 0}, "mean_difference": -0.2, "mean_absolute_difference_as_percent_of_the_mean_size": 0.9, "mean_absolute_difference_in_changes_between_members_as_percent_of_their_mean_size": 0.0}}}, {"quantity": "the guest's mean stiffness against being moved alone, as a change in per cent from that of the atom that it replaces", "methods_and_checks": ["Each value is from VASP's force constants in that method, our T-matrix for one defect, and phono3py's Boltzmann equation, with our own sum over the three lowest branches. HSE06 and PBEsol take part of their force constants from r²SCAN, so the three aren't independent. Scattering by free carriers is left out, and for dopants that give them the measured added resistivity is typically four times r²SCAN's. For other impurities r²SCAN's is typically off by a factor of 1.6, either way. Both missed our pass mark of 1.5."], "members": [{"member": "a charge of +5", "note": "In r²SCAN the guest has moved 1.6 Å off the site of the O that it replaces, so it isn't a plain substitution, and is more like an interstitial beside a vacancy.", "r²SCAN": 131.0, "HSE06": 167.0, "PBEsol": 140.0}, {"member": "a charge of −1", "r²SCAN": 50.0, "HSE06": 53.0, "PBEsol": 52.0}], "agreement": {"margin": 2.0, "all methods": {"on_each_member's_sign": {"agree": 2, "disagree": 0}, "on_each_pair's_order": {"agree": 1, "disagree": 0}}, "HSE06 against r²SCAN": {"on_each_member's_sign": {"agree": 2, "disagree": 0}, "on_each_pair's_order": {"agree": 1, "disagree": 0}, "mean_difference": 19.5, "mean_absolute_difference_as_percent_of_the_mean_size": 21.5, "mean_absolute_difference_in_changes_between_members_as_percent_of_their_mean_size": 40.7}, "PBEsol against r²SCAN": {"on_each_member's_sign": {"agree": 2, "disagree": 0}, "on_each_pair's_order": {"agree": 1, "disagree": 0}, "mean_difference": 5.5, "mean_absolute_difference_as_percent_of_the_mean_size": 6.1, "mean_absolute_difference_in_changes_between_members_as_percent_of_their_mean_size": 8.6}}}]}